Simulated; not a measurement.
{"formula": "CsLuP2O7", "space_group": "P2_1/c", "property": "relaxed structure and formation energy", "method": {"name": "r²SCAN", "program": "dft", "known_error": "On oxides and halides in our tests, it missed measured formation enthalpies by 0.07 eV per atom and volumes by 1% on average. Its competing phases and elements may have used any of our builds. Put on one zero, their energies agreed within 0.13 meV per atom in nine of ten, but about one magnetic run in fifty ended in another state."}, "notes": ["A learned potential took the relaxation's first steps, and DFT finished it. No distortion of lower symmetry was looked for, except any that an order of spins or orbitals brings, so the crystal may be unstable against one.", "The hull is built from a list of measured and predicted phases of these elements, in the same method. Most of those were relaxed by a learned potential and then loosely by DFT, which in a few left the potential's cell as it was.", "A label such as P1 counts that element's sites, in the structure's order.", "The formation energy is relative to bcc Cs, hcp Lu (ferromagnetic in r²SCAN, unlike the real metal; the moments lower that metal by about 25 meV per Lu atom), black P (measured enthalpies usually start from red P or else from white P, which lies higher) and O₂ molecules.", "Our list of phases has no other structure of this formula, so none was compared.", "The gap in r²SCAN is typically 20 to 30% too narrow, by our tests."], "structure": {"cell": {"a": 7.898, "b": 10.751, "c": 8.74, "beta": 104.49}, "sites": [["Cs", "4e", 0.1967, 0.1917, 0.0515], ["Lu", "4e", 0.2371, 0.5996, 0.2552], ["P", "4e", 0.1313, 0.5956, 0.8251], ["P", "4e", 0.4252, 0.6292, 0.6835], ["O", "4e", -0.0016, 0.0019, 0.769], ["O", "4e", 0.0863, 0.727, 0.7624], ["O", "4e", 0.1523, 0.5857, 0.0006], ["O", "4e", 0.3186, 0.559, 0.7947], ["O", "4e", 0.3246, 0.6044, 0.5148], ["O", "4e", 0.395, 0.0695, 0.773], ["O", "4e", 0.4371, 0.7341, 0.2286]], "relaxed_in": "r²SCAN", "before_relaxation": {"source": "a calculated one from the Materials Project", "space_group": "P2_1/c", "cell": {"a": 7.958, "b": 10.803, "c": 8.782, "beta": 104.47}, "sites": [["Cs", "4e", 0.1997, 0.1944, 0.0499], ["Lu", "4e", 0.2378, 0.5996, 0.254], ["P", "4e", 0.1309, 0.5958, 0.8243], ["P", "4e", 0.4272, 0.629, 0.6823], ["O", "4e", 0.0014, 0.0027, 0.7691], ["O", "4e", 0.087, 0.7283, 0.7632], ["O", "4e", 0.1551, 0.5849, 0.0007], ["O", "4e", 0.3166, 0.5578, 0.7902], ["O", "4e", 0.3332, 0.6031, 0.5115], ["O", "4e", 0.3924, 0.0701, 0.768], ["O", "4e", 0.4358, 0.7335, 0.2263]]}}, "values": {"formation_energy_eV_per_atom": -2.911, "energy_above_hull_meV_per_atom": 0, "cohesive_energy_eV_per_atom": 5.79, "band_gap_eV": 5.88, "gap_is_direct": false, "least_direct_gap_eV": 5.93, "density_g_per_cm3": 4.45, "volume_Å3_per_atom": 16.33, "magnetic_order": "none", "dimensions_of_bonding": 3, "is_polar": false, "nearest_neighbours_Å": {"P–O": 1.5, "Lu–O": 2.16, "Cs–O": 3.08}, "neighbours": {"Cs": "10 O at 3.08 to 3.59 Å [2 more O at 4.07 to 4.12 Å]", "Lu": "6 O at 2.16 to 2.22 Å [LuO₆ octahedron, angles 82 to 98°]", "P1 and P2": "4 O at 1.50 to 1.62 Å", "O1, O2 and O6": "1 P at 1.52 Å, 1 Lu at 2.19 to 2.22 Å and 2 Cs at 3.10 to 3.47 Å", "O3 and O5": "1 P at 1.50 to 1.51 Å, 1 Lu at 2.16 to 2.20 Å and 1 Cs at 3.38 to 3.59 Å", "O4": "2 P at 1.62 Å (128° apart) and 1 Cs at 3.42 Å", "O7": "1 P at 1.52 Å, 1 Lu at 2.20 Å and 1 Cs at 3.08 Å"}, "shortest_distances_of_other_pairs_Å": {"Cs–P": 3.79}, "lowest_mixture_of_other_formulas": [{"formula": "LuPO4", "space_group": "I4_1/amd", "share_of_atoms": 0.545, "formation_energy_eV_per_atom": -3.261, "structure_is_from": "the Materials Project"}, {"formula": "CsPO3", "space_group": "P2_1/c", "share_of_atoms": 0.455, "formation_energy_eV_per_atom": -2.452, "structure_is_from": "the Materials Project"}], "energy_above_that_mixture_meV_per_atom": -17}, "notes_on_the_results": {"notes": ["Through its 6 O, Lu shares corners with 6 P. Through its 4 O, each P shares corners with 3 Lu and 1 P (P–O–P 128°). That count leaves out Cs.", "The relaxed crystal is itself among the listed phases, one from the Materials Project, and the Materials Project or the COD lists a sample in its space group.", "No moments survive from a start with parallel spins.", "The band gap is indirect, from the zone-boundary point k = (0.5, 0, 0) to Γ. The least direct gap lies at Γ. Here k is in the reciprocal axes of the conventional cell."]}, "run_times": {"relaxation_and_ground_state": ["The learned potential PET-MAD, first guess at the structure, which DFT may not use (44 atoms): 16 s on 4 vCPUs (AMD EPYC).", "r²SCAN single point, 2 runs (44 atoms): 18 s (16 k-points, spin-polarised) and 27 s (60 k-points) on 16 vCPUs (AMD EPYC).", "r²SCAN relaxation (44 atoms, 16 k-points, 6 steps): 23 s on 16 vCPUs (AMD EPYC).", "r²SCAN single point with band energies, 3 runs (44 atoms, 16 k-points): from 17 s (bands at 19 k-points) to 56 s (bands at 51 k-points) on 16 vCPUs (AMD EPYC), summing to 93 s.", "Together these used 44 vCPU-minutes."]}}